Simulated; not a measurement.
{"formula": "Sc4Sn2CN", "space_group": "P-3m1", "property": "electron–phonon coupling and superconductivity", "method": {"name": "Harmonic phonons and their coupling to the electrons by linear response in PBEsol, with spin–orbit coupling, and then the isotropic Eliashberg equations, with an assumed μ* of 0.13, the conventional value (arXiv:cond-mat/9604124), which we take at the phonons' root mean square energy", "program": "dft", "known_error": "In our tests on 11 heavy superconductors it gave 0.4 to 3.4 times the measured transition temperatures, and typically 0.8 times."}, "notes": ["The mesh of phonons stands for a supercell 13 Å wide. The electrons' smearing of 0.4 eV, with which the phonons were calculated, can hide a weak charge-density wave. For the sums over the Fermi surface, the phonons and their coupling were interpolated onto a much denser mesh.", "With an eighth of the points on the mesh for the Fermi surface, λ comes out within 1%. The full mesh's density of states is within 3% of the converged one. The phonons' own mesh wasn't refined. At q = (0, 0, 0.5) and q = (0.5, 0, 0.5) in the reciprocal axes of the cell that is given, where a distortion would double the primitive cell, the phonons are merely interpolated, so an instability there could be missed.", "A transition temperature of zero means that none was found down to 0.1 K.", "It's in PBEsol since we don't run r²SCAN's linear response with spin–orbit coupling."], "caution": "Some of these results are doubtful; see the notes after them.", "values": {"electron_phonon_coupling_lambda": 0.26, "lambda_by_the_element_that_moves": {"Sc": 0.09, "Sn": 0.12, "C": 0.04, "N": 0.01}, "three_lowest_branches_share_of_lambda_percent": 30, "most_strongly_coupled_share_of_the_zone_that_gives_half_of_lambda_percent": 41, "superconducting_temperature_K": 0.0, "superconducting_temperature_at_other_mu_star_K": {"0.10": 0, "0.16": 0}, "superconducting_temperature_anisotropic_K": 0.0, "sommerfeld_coefficient_with_phonon_enhancement_mJ_per_K2_per_mol_of_formula_units": 11, "states_of_both_spins_at_fermi_level_per_eV_per_atom": 0.45, "plasma_energy_eV": 4.2, "root_mean_square_fermi_speed_1e6_m_per_s": 0.51, "coupling_weighted_logarithmic_mean_phonon_energy_meV": 21, "coupling_weighted_root_mean_square_phonon_energy_meV": 34, "lambda_times_mean_square_phonon_energy_meV2": 300, "phonon_energy_below_which_half_of_lambda_lies_meV": 22, "highest_phonon_energy_meV": 74}, "structure": {"cell": {"a": 3.337, "c": 14.579}, "sites": [["Sc", "2d", "1/3", "2/3", 0.0831], ["Sc", "2d", "1/3", "2/3", 0.4191], ["Sn", "2d", "1/3", "2/3", 0.7461], ["C", "1a", 0, 0, 0], ["N", "1b", 0, 0, 0.5]], "relaxed_in": "r²SCAN", "starting_structure": "a calculated one from the Open Quantum Materials Database"}, "ground_state": {"method": "r²SCAN", "program": "dft", "energy_above_hull_meV_per_atom": 19, "magnetic_order": "none"}, "notes_on_the_results": {"notes": ["The values aren't for the structure given, but for the one to which it relaxes again in PBEsol without spin–orbit coupling, where its volume is 2.6% smaller.", "The density of states is averaged over much less than 0.1 eV, and a mean over that range differs from it.", "The Fermi level lies on a narrow peak, where the density of states is 27% above its mean over about 0.2 eV either way. The smeared phonons don't feel that peak, and scattering would wash it out, so λ may be too high."]}, "run_times": {"this_property": ["PBEsol single point, 2 runs (8 atoms): 6 s (98 k-points) and 18 s (900 k-points) on 4 vCPUs (Intel Xeon).", "PBEsol relaxation (8 atoms, 288 k-points, 5 steps): 15 s on 4 vCPUs (Intel Xeon).", "PBEsol relaxation (8 atoms, 900 k-points, 5 steps): 16 s on 16 vCPUs (Intel Xeon).", "PBEsol+SOC DFPT electron–phonon coupling with its ground state, Boltzmann resistivity and Eliashberg equations (8 atoms, 432 k-points, 16-point q-mesh, 8,192-point fine k- and q-mesh): 46 min on 60 vCPUs (Intel Xeon).", "Together these used 46 vCPU-hours."]}}